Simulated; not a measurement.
{"formula": "MgCuAu2", "space_group": "Fm-3m", "property": "plasma frequency and Fermi velocity", "method": {"name": "r²SCAN", "program": "The DFT code and BoltzTraP2 26.3.1", "known_error": "In our tests on 28 metals, its plasma frequencies missed the measured ones by 13% in the median and were mostly too high, most of all in the magnets Fe and FeSn, at 1.7 and 2.6 times the measured."}, "notes": ["BoltzTraP2 interpolated the bands from 120 irreducible k-points. The sums over the Fermi surface are at 300 K, without spin–orbit coupling. The plasma frequency is Drude's, unscreened. All electrons are taken to have one mean free path λ, which isn't calculated. Correlations that make electrons heavier are left out."], "values": {"plasma_frequency_eV": 8.67, "rms_fermi_velocity_1e5_m_per_s": 12.9, "resistivity_times_mean_free_path_1e-16_ohm_m2": 8.52}, "structure": {"cell": {"a": 6.325}, "sites": [["Mg", "4a", 0, 0, 0], ["Cu", "4b", 0.5, 0.5, 0.5], ["Au", "8c", 0.25, 0.25, 0.25]], "relaxed_in": "r²SCAN", "starting_structure": "a calculated one from the Alexandria database"}, "ground_state": {"method": "r²SCAN", "program": "dft", "energy_above_hull_meV_per_atom": 23, "magnetic_order": "none"}, "notes_on_the_results": {"notes": ["On their own k-mesh, these sums have 0.27 states per eV and atom at the Fermi level."]}, "run_times": {"this_property": ["r²SCAN single point with band energies, 3 runs (4 atoms, 9×9×9 k-mesh): from 6 s (bands at 56 k-points) to 9 s (bands at 320 k-points) on 4 vCPUs (AMD EPYC), summing to 22 s.", "BoltzTraP2, band interpolation and Boltzmann transport, 2 runs (4 atoms, 3 bands): 7 s (56 irreducible k-points) and 9 s (120 irreducible k-points) on 4 vCPUs (AMD EPYC).", "Together these used 2.5 vCPU-minutes."]}}